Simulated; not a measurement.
{"series": "Loss of OiPr from Hf(OiPr)ₙCp₄₋ₙ as a radical, in the gas", "what_changes": "the number of OiPr ligands, n", "about": "These values are gathered from the members' own records, and the series may have further members that aren't given here. A pair of members is compared in the methods that have both. The methods disagree on it if two put it in opposite orders, each by more than any stated margin, and it's otherwise too close to tell if one is within that margin. Signs are counted likewise. A percentage is null where the mean size is within the margin. Agreement between methods doesn't show that they're right.", "quantities": [{"quantity": "the reaction's enthalpy at 298 K, in kJ/mol", "methods_and_checks": ["Single points, in Gaussian bases, on PBE0-D3(BJ) structures, with shared vibrational and spin–orbit terms. CCSD(T) is in a triple-zeta basis, with MP2's correction to quadruple zeta. A member may never have been made. The check that follows covers only the members that are marked as within it. On 30 measured transition metals' bond enthalpies (nearly all to F, Cl or methyl, and none of them to Zr or Hf), ωB97M-V is off by a mean of 18 kJ/mol (4.8%), and passes the marks that were set beforehand."], "members": [{"member": "HfCp2(OiPr)2", "ωB97M-V": 429.9, "PBE0-D3(BJ)": 406.7, "r²SCAN-D4": 407.1, "ωB97M(2)": 434.6}, {"member": "HfCp(OiPr)3", "ωB97M-V": 475.4, "PBE0-D3(BJ)": 454.7, "r²SCAN-D4": 453.1, "ωB97M(2)": 479.4}, {"member": "Hf(OiPr)4", "ωB97M-V": 497.6, "PBE0-D3(BJ)": 477.4, "r²SCAN-D4": 471.3, "ωB97M(2)": 498.7}], "agreement": {"margin": 4.0, "all methods": {"on_each_member's_sign": {"agree": 3, "disagree": 0}, "on_each_pair's_order": {"agree": 3, "disagree": 0}}, "PBE0-D3(BJ) against ωB97M-V": {"on_each_member's_sign": {"agree": 3, "disagree": 0}, "on_each_pair's_order": {"agree": 3, "disagree": 0}, "mean_difference": -21.4, "mean_absolute_difference_as_percent_of_the_mean_size": 4.6, "mean_absolute_difference_in_changes_between_members_as_percent_of_their_mean_size": 4.4}, "r²SCAN-D4 against ωB97M-V": {"on_each_member's_sign": {"agree": 3, "disagree": 0}, "on_each_pair's_order": {"agree": 3, "disagree": 0}, "mean_difference": -23.8, "mean_absolute_difference_as_percent_of_the_mean_size": 5.1, "mean_absolute_difference_in_changes_between_members_as_percent_of_their_mean_size": 5.9}, "ωB97M(2) against ωB97M-V": {"on_each_member's_sign": {"agree": 3, "disagree": 0}, "on_each_pair's_order": {"agree": 3, "disagree": 0}, "mean_difference": 3.27, "mean_absolute_difference_as_percent_of_the_mean_size": 0.7, "mean_absolute_difference_in_changes_between_members_as_percent_of_their_mean_size": 5.3}}}, {"quantity": "the length of the bond that breaks, in Å", "methods_and_checks": ["Relaxed in PBE0-D3(BJ), in the DFT code. On 33 measured gas-phase bond lengths, PBE0-D3(BJ) is off by a mean of 0.009 Å (0.5%), and passes the marks that were set beforehand."], "members": [{"member": "HfCp2(OiPr)2", "PBE0-D3(BJ)": 1.95}, {"member": "HfCp(OiPr)3", "PBE0-D3(BJ)": 1.927}, {"member": "Hf(OiPr)4", "PBE0-D3(BJ)": 1.92}]}]}